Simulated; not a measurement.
{"formula": "CoRhSi", "space_group": "P4/nmm", "property": "altermagnetism and spin splitting", "method": {"name": "r²SCAN", "program": "dft", "known_error": "Its classing of a given order agreed with a second analysis for all 137 antiferromagnets in our tests, so it is as sure as the calculated order and structure."}, "notes": ["In the calculated order, spins are opposed in half of the Co–Co pairs at 2.45 Å and in half at 3.47 Å. The real crystal's pattern can be another.", "The remaining notes are on the crystal's structure and ground state.", "r²SCAN puts the magnetic metals Cr, Fe and Co too low in energy beside many of their compounds, so one that has been made can seem unstable, most of all where that element is among its competing phases.", "r²SCAN can give a metal moments that are too large, or that the real one lacks, and can choose the wrong order."], "caution": "The crystal's structure or ground state is in some doubt; see the notes after the results.", "structure": {"origin_choice": 2, "cell": {"a": 3.468, "c": 6.138}, "sites": [["Co", "2a", 0.75, 0.25, 0], ["Rh", "2c", 0.25, 0.25, 0.3538], ["Si", "2c", 0.25, 0.25, 0.7372]], "relaxed_in": "r²SCAN", "starting_structure": "a calculated one from the Alexandria database"}, "values": {"is_altermagnet": false, "largest_spin_moment_within_a_sphere_μB": 1.54}, "ground_state": {"method": "r²SCAN", "program": "dft", "energy_above_hull_meV_per_atom": 60, "magnetic_order": "antiferromagnetic"}, "notes_on_the_results": {"notes": ["It isn't an altermagnet, since a translation takes one spin's atoms to the other's, which makes the two spins' bands the same at every k-point. None of the orders that were searched is one.", "The remaining notes are on the crystal's structure and ground state.", "The pattern of the opposed spins is in doubt, since the order that was lowest in rougher runs seems to lack a change of structure by which the ground state gained.", "In its magnetic order, a distortion strains the crystal by up to 1.9% and shifts atoms by up to 0.07 Å, which is averaged out in the structure that is given."]}}